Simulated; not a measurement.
{"material": "amorphous SiO₂/largely crystalline HfO₂ with an oxide layer of 75% Zr and 25% Sc", "family": "dipole layers between amorphous silica and largely crystalline hafnia", "design": {"dopant": "Zr", "codopant": "Sc", "share": 25}, "added_cations_1e14_per_cm2": {"Sc": 1.81, "Zr": 5.44}, "method": "Learned potentials made this structure. NEP89 quenched the two films, and PET-MAD relaxed them, and then, with every mass set to 25 u, melted the middle of the stack at 5000 K, held it at 3200 K for 4.5 ps, cooled it to 1400 K in 9 ps and then to 100 K, and relaxed it. r²SCAN at 500 eV (PAW, Γ point, dipole correction) then relaxed it for up to 12 steps, towards 0.12 eV/Å. Atoms tagged 0 stayed where the potentials put them, and those tagged 2 moved as one body. The undoped stacks' and crystalline oxides' values were calculated beforehand in the DFT code, with the same PAW files. A threshold shift is the vacuum step of a blank, which is the same stack with a layer of HfO₂, less this stack's.", "check_against_measurements": "This method missed its check: for six elements, differences between mean shifts were 0.32 V off, where 0.25 was allowed and predicting no change gives 0.44. That supports a large change's direction, and not its size. The other quantities are unchecked. Measured with Sc alone, in other stacks: −0.05 V for a whole film of its oxide, with fixed charge taken out (Adachi et al., ECS Transactions 11(4), 157, 2007). No measured shift was compared for Zr.", "limits": "There is no silicon channel, gate metal or fixed charge, and the layer was put at the interface by hand. The potentials have no explicit long-range electrostatics. PET-MAD's energies favour large dipoles more than r²SCAN's do, so it probably exaggerates differences between layers. The slab's free faces can set its gap. The melt's height is fixed by an assumed volume for each oxide, which the added thickness mostly repeats.", "note": "This is one small glass. Its step scatters from glass to glass by 0.6 to 1.2 V, depending on the layer, so only the mean of many is a prediction. A state's shares are as the DFT code divides it among the atoms, and another division would give other shares.", "zero_of_the_shifts": "The blank only adds HfO₂ to HfO₂, which should shift nothing, yet its vacuum step lies 0.26 ± 0.05 V from that of the stack with no layer, for an unknown cause. So the zero of these shifts is unsure by about that much, and those from the blank were mostly more negative than the measured ones. This layer's mean shift is negative from the blank and positive from the stack with no layer, so the calculation doesn't show which way it moves a threshold.", "threshold_shift_of_all_cells_V": {"mean": -0.095, "standard_error": 0.066, "cells": 127, "mean_from_the_stack_with_no_layer": 0.167}, "r2SCAN": {"vacuum_step_hafnia_less_silica_eV": -2.146, "slab_gap_eV": 3.985, "highest_filled_state_shares": {"O": 0.95, "Si": 0.03, "Hf": 0.0, "Zr": 0.0, "Sc": 0.01}, "lowest_empty_state_shares": {"O": 0.41, "Si": 0.0, "Hf": 0.17, "Zr": 0.4, "Sc": 0.01}, "threshold_shift_V": 0.916, "largest_force_left_eV_per_angstrom": 0.08, "dopants": {"Sc": {"effective_coordination_number": 3.39, "oxygen_bond_angstrom": 1.95, "share_of_its_oxygens_on_Si": 0.86, "share_of_its_oxygens_on_Hf": 0.29}, "Zr": {"effective_coordination_number": 4.8, "oxygen_bond_angstrom": 2.059, "share_of_its_oxygens_on_Si": 0.13, "share_of_its_oxygens_on_Hf": 0.7}}, "Si_O_Si_bridges": 43, "oxygens_on_one_Si": 10, "O_O_bonds": 0}, "structure_from_the_learned_potentials": {"cell_angstrom": [10.5, 10.5, 29.0], "elements": "O Si O O Si Si O O O O O Si O Si O Si O O Si O O O O Si Si O Si O Si O Si O O O Si Si O O Si O O O Si O Si O Si Si Si O O O Si Si O O O Si O O O O O O O Si O O O O O O O O O Hf Hf O O O O O O O O Hf O O O O O O O Hf O O O O O O Hf Hf O O O O Hf O Hf Hf O O O Hf Hf O O O O Hf O O O Hf O Hf O O O Hf Hf Hf O Hf O Hf O Hf Hf Hf Hf O O Hf O Zr Sc Zr Zr O O Sc O O O O Zr O O Zr O O O Zr O O O", "tags": "10000011001001100010110110111100101010111001000100110000111000100000101021221112222212211222121221111221111112211112122111212222222222111122111111111111111111111111111", "positions_angstrom": [[8.327, 9.486, 9.564], [5.124, 1.172, 6.165], [5.323, 3.706, 8.503], [8.865, 1.651, 5.868], [7.66, 2.62, 6.387], [10.136, 1.412, 6.838], [8.457, 0.601, 12.702], [3.287, 1.007, 10.194], [8.237, 4.099, 6.134], [4.528, 6.225, 8.509], [10.488, 8.462, 12.122], [8.641, 9.618, 7.995], [7.549, 8.554, 5.143], [2.952, 3.357, 13.568], [3.286, 2.786, 12.049], [0.167, 6.698, 8.529], [8.772, 8.165, 7.293], [3.753, 8.69, 8.97], [2.884, 10.056, 9.419], [9.89, 0.076, 7.716], [9.437, 4.064, 10.009], [6.088, 1.739, 12.936], [0.75, 8.021, 7.733], [9.577, 7.303, 11.432], [1.638, 8.595, 11.935], [2.434, 0.303, 8.029], [7.217, 8.822, 10.549], [8.043, 7.804, 11.5], [2.781, 2.554, 10.466], [3.385, 3.966, 9.843], [5.025, 7.752, 8.554], [9.002, 6.321, 5.324], [6.052, 1.99, 10.257], [10.246, 2.674, 7.867], [9.588, 1.598, 12.102], [6.013, 2.256, 8.7], [0.456, 1.18, 12.825], [3.163, 4.462, 7.106], [10.212, 2.722, 9.536], [9.279, 3.162, 12.475], [6.46, 9.908, 11.467], [3.552, 1.296, 5.785], [1.809, 5.321, 6.803], [2.024, 7.063, 12.377], [9.44, 5.14, 6.353], [1.423, 5.681, 8.356], [2.34, 0.419, 6.419], [8.801, 4.383, 11.498], [8.935, 7.883, 5.684], [7.305, 10.165, 7.27], [1.88, 9.279, 10.451], [8.922, 8.971, 15.509], [4.047, 4.688, 8.498], [1.264, 8.144, 6.184], [5.156, 1.198, 7.803], [0.493, 4.634, 6.083], [6.169, 7.962, 9.67], [6.852, 0.343, 12.749], [9.568, 1.515, 10.447], [9.471, 5.82, 7.83], [0.996, 1.225, 6.013], [10.416, 8.448, 5.28], [9.533, 5.772, 11.99], [2.024, 6.709, 5.937], [6.22, 2.295, 5.675], [6.49, 9.203, 6.222], [7.465, 2.416, 7.991], [5.609, 8.139, 7.078], [10.195, 7.174, 9.949], [2.268, 9.375, 5.896], [1.24, 2.702, 10.088], [5.518, 10.246, 5.488], [4.425, 5.079, 23.807], [4.282, 4.052, 14.195], [6.91, 10.328, 22.039], [8.385, 3.329, 23.426], [3.885, 6.946, 19.729], [5.137, 6.888, 18.117], [2.755, 10.481, 17.941], [1.66, 3.325, 22.04], [4.428, 8.577, 23.803], [6.907, 3.33, 22.044], [9.632, 3.337, 21.839], [4.428, 1.578, 23.804], [2.832, 3.357, 17.597], [5.795, 5.079, 22.334], [4.385, 10.33, 21.846], [5.654, 10.209, 18.283], [0.51, 1.367, 20.181], [1.66, 6.825, 22.042], [1.985, 1.573, 23.854], [9.68, 1.58, 23.792], [8.108, 1.086, 19.688], [0.546, 5.076, 22.325], [10.478, 0.286, 17.909], [7.239, 8.58, 23.855], [1.984, 5.073, 23.855], [7.624, 6.481, 19.083], [9.702, 2.168, 15.672], [7.878, 3.392, 17.931], [4.291, 3.203, 16.121], [0.55, 8.574, 22.323], [4.381, 6.831, 21.848], [5.589, 4.972, 20.067], [9.956, 6.656, 14.419], [2.806, 2.155, 14.702], [6.783, 1.626, 18.419], [0.629, 5.105, 16.274], [9.588, 0.199, 16.123], [0.55, 1.575, 22.322], [7.24, 1.578, 23.854], [0.136, 5.706, 19.316], [8.553, 8.814, 18.941], [9.426, 7.098, 19.815], [4.184, 3.416, 19.768], [1.985, 8.576, 23.854], [6.629, 8.174, 16.539], [6.909, 6.828, 22.044], [1.662, 10.326, 22.037], [1.567, 5.125, 18.039], [5.566, 8.489, 20.237], [5.52, 1.614, 20.154], [9.678, 5.081, 23.8], [9.64, 10.411, 19.761], [9.68, 8.577, 23.795], [8.386, 6.827, 23.427], [4.38, 3.334, 21.849], [9.633, 6.829, 21.838], [7.238, 5.078, 23.857], [3.13, 3.324, 23.433], [8.386, 10.327, 23.424], [5.797, 1.578, 22.332], [9.636, 10.329, 21.838], [3.132, 10.324, 23.43], [0.191, 8.608, 20.24], [6.59, 5.0, 18.075], [3.037, 1.698, 19.808], [6.654, 8.32, 18.574], [3.132, 6.824, 23.433], [5.798, 8.579, 22.332], [4.102, 10.383, 19.694], [8.162, 5.549, 16.536], [2.936, 5.072, 19.698], [9.527, 3.851, 16.676], [5.376, 3.228, 18.145], [6.001, 10.185, 15.942], [1.769, 0.491, 14.011], [1.351, 6.201, 14.087], [1.498, 1.677, 18.468], [6.521, 9.984, 14.096], [5.302, 1.547, 16.194], [5.724, 3.184, 11.75], [6.335, 6.818, 14.4], [4.232, 9.013, 16.038], [5.282, 5.007, 16.433], [7.198, 4.447, 11.537], [8.205, 7.146, 15.195], [2.344, 7.056, 17.942], [2.85, 6.963, 15.286], [2.412, 8.82, 16.793], [1.109, 9.916, 15.647], [7.702, 0.507, 16.89], [3.07, 8.701, 19.899], [4.932, 6.925, 15.714], [1.687, 4.331, 13.548], [0.302, 3.316, 18.13], [2.415, 9.542, 12.979]]}, "structure_after_r2SCAN": {"cell_angstrom": [10.5, 10.5, 29.0], "elements": "O Si O O Si Si O O O O O Si O Si O Si O O Si O O O O Si Si O Si O Si O Si O O O Si Si O O Si O O O Si O Si O Si Si Si O O O Si Si O O O Si O O O O O O O Si O O O O O O O O O Hf Hf O O O O O O O O Hf O O O O O O O Hf O O O O O O Hf Hf O O O O Hf O Hf Hf O O O Hf Hf O O O O Hf O O O Hf O Hf O O O Hf Hf Hf O Hf O Hf O Hf Hf Hf Hf O O Hf O Zr Sc Zr Zr O O Sc O O O O Zr O O Zr O O O Zr O O O", "tags": "10000011001001100010110110111100101010111001000100110000111000100000101021221112222212211222121221111221111112211112122111212222222222111122111111111111111111111111111", "positions_angstrom": [[8.361, 9.458, 9.562], [5.124, 1.172, 6.165], [5.323, 3.706, 8.503], [8.865, 1.651, 5.868], [7.66, 2.62, 6.387], [10.136, 1.412, 6.838], [8.496, 0.604, 12.68], [3.34, 0.96, 10.167], [8.237, 4.099, 6.134], [4.528, 6.225, 8.509], [10.514, 8.465, 12.104], [8.641, 9.618, 7.995], [7.549, 8.554, 5.143], [3.031, 3.36, 13.451], [3.319, 2.682, 11.986], [0.167, 6.698, 8.529], [8.772, 8.165, 7.293], [3.753, 8.69, 8.97], [2.883, 10.043, 9.393], [9.89, 0.076, 7.716], [9.51, 4.072, 10.014], [6.12, 1.708, 12.933], [0.75, 8.021, 7.733], [9.591, 7.305, 11.431], [1.653, 8.567, 11.837], [2.434, 0.303, 8.029], [7.235, 8.802, 10.525], [8.057, 7.815, 11.52], [2.821, 2.505, 10.404], [3.373, 3.955, 9.827], [5.025, 7.752, 8.554], [9.002, 6.321, 5.324], [6.042, 2.02, 10.264], [10.246, 2.674, 7.867], [9.632, 1.591, 12.076], [6.013, 2.256, 8.7], [0.504, 1.136, 12.781], [3.163, 4.462, 7.106], [10.244, 2.714, 9.523], [9.361, 3.157, 12.464], [6.483, 9.946, 11.367], [3.552, 1.296, 5.785], [1.809, 5.321, 6.803], [2.041, 7.026, 12.212], [9.44, 5.14, 6.353], [1.423, 5.681, 8.356], [2.34, 0.419, 6.419], [8.857, 4.373, 11.494], [8.935, 7.883, 5.684], [7.305, 10.165, 7.27], [1.818, 9.292, 10.372], [9.007, 9.032, 15.268], [4.047, 4.688, 8.498], [1.264, 8.144, 6.184], [5.156, 1.198, 7.803], [0.493, 4.634, 6.083], [6.18, 7.937, 9.664], [6.891, 0.33, 12.669], [9.575, 1.518, 10.429], [9.471, 5.82, 7.83], [0.996, 1.225, 6.013], [10.416, 8.448, 5.28], [9.551, 5.775, 12.002], [2.024, 6.709, 5.937], [6.22, 2.295, 5.675], [6.49, 9.203, 6.222], [7.465, 2.416, 7.991], [5.609, 8.139, 7.078], [10.187, 7.165, 9.947], [2.268, 9.375, 5.896], [1.276, 2.623, 10.048], [5.518, 10.246, 5.488], [4.542, 5.073, 23.576], [4.428, 4.023, 13.959], [7.026, 10.322, 21.809], [8.501, 3.322, 23.196], [4.01, 6.94, 19.509], [5.26, 6.877, 17.896], [2.873, 10.477, 17.75], [1.777, 3.319, 21.81], [4.544, 8.571, 23.573], [7.024, 3.323, 21.813], [9.749, 3.331, 21.608], [4.545, 1.572, 23.573], [2.999, 3.372, 17.431], [5.912, 5.073, 22.103], [4.502, 10.324, 21.616], [5.796, 10.202, 18.083], [0.63, 1.362, 19.955], [1.777, 6.819, 21.812], [2.102, 1.567, 23.623], [9.796, 1.574, 23.562], [8.24, 1.08, 19.5], [0.663, 5.069, 22.095], [10.587, 0.305, 17.673], [7.356, 8.573, 23.624], [2.101, 5.067, 23.625], [7.751, 6.478, 18.873], [9.787, 2.218, 15.463], [8.032, 3.395, 17.724], [4.435, 3.203, 15.936], [0.666, 8.568, 22.093], [4.498, 6.824, 21.618], [5.704, 4.978, 19.854], [10.078, 6.717, 14.348], [2.89, 2.209, 14.636], [6.944, 1.635, 18.221], [0.797, 5.112, 16.054], [9.712, 0.236, 15.867], [0.667, 1.568, 22.092], [7.357, 1.571, 23.623], [0.254, 5.718, 19.057], [8.676, 8.813, 18.714], [9.554, 7.098, 19.589], [4.31, 3.416, 19.532], [2.102, 8.57, 23.624], [6.762, 8.169, 16.343], [7.026, 6.822, 21.814], [1.779, 10.32, 21.807], [1.718, 5.128, 17.824], [5.693, 8.471, 20.021], [5.642, 1.617, 19.93], [9.795, 5.074, 23.569], [9.77, 10.404, 19.519], [9.797, 8.571, 23.564], [8.502, 6.82, 23.197], [4.497, 3.327, 21.618], [9.749, 6.823, 21.608], [7.355, 5.072, 23.626], [3.247, 3.318, 23.202], [8.503, 10.32, 23.194], [5.914, 1.571, 22.102], [9.752, 10.323, 21.608], [3.249, 10.318, 23.199], [0.318, 8.602, 20.013], [6.74, 4.996, 17.842], [3.158, 1.701, 19.598], [6.78, 8.294, 18.371], [3.249, 6.818, 23.202], [5.915, 8.572, 22.101], [4.223, 10.392, 19.47], [8.266, 5.561, 16.325], [3.055, 5.075, 19.501], [9.66, 3.876, 16.468], [5.53, 3.23, 17.927], [6.115, 10.185, 15.789], [1.948, 0.499, 13.838], [1.432, 6.19, 13.961], [1.617, 1.677, 18.258], [6.57, 9.878, 13.945], [5.412, 1.541, 16.0], [5.757, 3.195, 11.79], [6.419, 6.796, 14.208], [4.34, 9.02, 15.87], [5.415, 5.004, 16.216], [7.258, 4.42, 11.549], [8.28, 7.198, 14.986], [2.485, 7.06, 17.74], [2.973, 6.955, 15.088], [2.525, 8.827, 16.601], [1.244, 9.962, 15.456], [7.832, 0.533, 16.679], [3.209, 8.702, 19.693], [5.034, 6.931, 15.526], [1.772, 4.325, 13.401], [0.45, 3.333, 17.909], [2.5, 9.482, 12.859]]}, "run_times": ["melt and quench of 2 cells with the learned potential PET-MAD, 64 runs (167 atoms): 2,352 to 5,204 s each on 4 vCPUs (AMD EPYC, Intel Xeon).", "r²SCAN relaxation, 128 runs (167 atoms): 99 to 1,208 s each on 16 vCPUs (AMD EPYC, Intel Xeon).", "HSE06 single point, 4 runs (167 atoms): 460 to 646 s each on 16 vCPUs (AMD EPYC)."]}